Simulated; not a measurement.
{"formula": "K3DyHo2O6", "space_group": "C2/m", "property": "band gap", "method": {"name": "HSE06, without phonons or spin–orbit coupling", "program": "our DFT code", "known_error": "In our tests on crystals other than halides to which it gave 4 to 6 eV, HSE06 missed 14 measured band gaps by 0.4 eV on average, nearly always too narrow, and 28 edges of absorption by as much, either way."}, "notes": ["Real 4f levels can lie within the gap, and absorb light below it.", "Coordinates of k are in the reciprocal axes of the conventional cell.", "The remaining notes are on the crystal's structure and ground state.", "Dy and Ho are calculated as trivalent, with their 4f electrons held in the core, so those moments and levels are left out. Their PAW files are pslibrary's, regenerated with an added f projector that was set by agreement with VASP."], "structure": {"cell": {"a": 5.954, "b": 10.312, "c": 6.5, "beta": 107.78}, "sites": [["K", "2a", 0, 0, 0], ["K", "4g", 0, 0.3332, 0], ["Dy", "2d", 0, 0.5, 0.5], ["Ho", "4h", 0, 0.1667, 0.5], ["O", "4i", 0.227, 0, 0.6857], ["O", "8j", 0.2293, 0.3326, 0.6856]], "relaxed_in": "r²SCAN", "starting_structure": "a calculated one from the Alexandria database"}, "values": {"band_gap_eV": 5.57, "gap_type": "indirect", "valence_top_at": "Γ", "conduction_bottom_at": "zone-boundary point k = (0, 1, 0)", "least_direct_gap_eV": 5.67, "least_direct_gap_at": "Γ"}, "ground_state": {"method": "r²SCAN", "program": "our DFT code", "energy_above_hull_meV_per_atom": 0, "band_gap_eV": 4.52, "magnetic_order_without_4f_moments": "none"}, "run_times": {"this_property": ["Our DFT code, HSE06 single point with band energies (12 atoms, 30 k-points, bands at 7 k-points): 68 s on 16 vCPUs (Intel Xeon)."]}}